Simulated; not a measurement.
{"formula": "Sc2Ag3Ga2", "space_group": "Cmmm", "property": "optical response and colour of a metal", "method": {"name": "r²SCAN", "program": "dft", "known_error": "In our tests on 21 metals, its reflectance near 633 nm missed the measured one by 4 percentage points in the median, but by 19 to 28 in copper, TiN and AuAl₂, and in an earlier test by 38 in VN."}, "notes": ["The spectrum is that of independent particles, without local fields or spin–orbit coupling. The free electrons' damping isn't calculated, but taken as 0.1 eV. The transitions between bands are smeared by 0.1 eV, and their lifetimes, which would smooth peaks and dips, are left out.", "A reflectance is a flat surface's at normal incidence, and the colour is that of its mirror reflection in daylight. They and ε are means over polarisations. The film is free-standing and has that mean ε, and the sunlight is AM1.5G. The sphere is far smaller than the wavelength, and a value for a range is a mean over photon energy.", "r²SCAN puts the filled d bands of Ag too high, so any transitions from them begin too low, in a true metal by some tenths of an eV.", "The lowest plasmon is taken as the first energy at which ε₁ rises through zero with an ε₂ under 2, or under 5 if that zero is sharp. The strongest peak of energy loss can lie far higher. Over 8 eV ε₁ often grazes zero, so the plasmon can be many eV wide, and another zero could have counted. Its energy hasn't been tested against measurement."], "structure": {"cell": {"a": 4.099, "b": 18.973, "c": 3.274}, "sites": [["Sc", "4i", 0, 0.1586, 0], ["Ag", "2a", 0, 0, 0], ["Ag", "4j", 0, 0.4283, 0.5], ["Ga", "4j", 0, 0.2875, 0.5]], "relaxed_in": "r²SCAN", "starting_structure": "a calculated one from the Alexandria database"}, "values": {"unscreened_plasma_energy_of_free_electrons_eV": 3.76, "least_unscreened_plasma_energy_over_polarisations_eV": 3.32, "polarisation_of_plasmon_and_onset": "along a", "lowest_plasmon_eV": 11.86, "interband_onset_eV": null, "reflectance_percent": {"450 nm": 54, "550 nm": 57, "633 nm": 55, "650 nm": 55}, "permittivity_at_633_nm": {"ε1": 0.47, "ε2": 22}, "interband_ε2": {"0.5 eV": 72, "0.75 eV": 33, "1 eV": 25, "1.25 eV": 22, "1.5 eV": 26, "2 eV": 22, "3 eV": 13, "5 eV": 8.8}, "colour_CIELAB": {"L*": 80, "a*": -3, "b*": 2, "C*": 4}, "sunlight_absorbed_by_an_opaque_piece_percent": 42, "daylight_through_a_10_nm_film_percent": 22, "width_of_hyperbolic_range_eV": 0.0, "absorption_of_a_small_sphere_in_water_um2_per_um3": {"400 to 700 nm": 17, "700 to 1350 nm": 5.8}, "mean_interband_ε2_from_800_to_2500_nm": 31}, "ground_state": {"method": "r²SCAN", "program": "dft", "energy_above_hull_meV_per_atom": 60, "magnetic_order": "none"}, "notes_on_the_results": {"notes": ["The free electrons' plasma energy is 3.76 eV (4.1 along a, 3.3 along b and 3.8 along c). The plasmon is given for light polarised along a, where the crystal conducts best. That polarisation's ε₁ first rises through zero at 1.44 eV, but with an ε₂ of 16 that is too damped to count as a plasmon. The lowest zero that is sharp, or has little loss, is the plasmon at 11.86 eV.", "Up to 8 eV, the mean ε₂ of the transitions between bands has a local peak of 9.0 at 4.8 eV. For light polarised along a, the ε₂ of the transitions between bands is already over 1 at 0.3 eV, the lowest energy that is looked at, so no onset is given. A clear window, in which it stays under 1 just above the plasmon, is looked for only where the plasmon lies under 5 eV.", "At 633 nm, by axis, ε is 3.8 + 20i along a, 0.98 + 29i along b and −3.4 + 16i along c. Depending on the polarisation, it reflects 51% along a, 59% along b and 55% along c, a contrast of 7 points by the unrounded values.", "The absorption of a small sphere of it in water has no strong, clear peak between 0.5 and 5 eV, but rises to 57 μm² per μm³ by 5 eV. The sphere's plasmon needs ε₁ near −3.5 and a small ε₂.", "From 0.97 eV to 2.43 eV, ε₁ is negative for one polarisation and positive for another, and that is the widest of several such stretches. But to count as hyperbolic it has to be larger in size than ε₂ in both, and no such range is 0.05 eV wide. Within that stretch it comes nearest at 1.21 eV, where ε is −7.1 + 18i along a, −0.57 + 29i along b and 9.1 + 22i along c."]}, "run_times": {"this_property": ["r²SCAN single point with independent-particle optics (7 atoms, 528 k-points, 264-point k-mesh for the optics, 102 bands, k·p interpolation between the k-points): 74 s on 4 vCPUs (AMD EPYC)."]}}